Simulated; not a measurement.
{"formula": "SrPoS3", "space_group": "Pna2_1", "property": "electric field gradients and quadrupole couplings", "method": {"name": "r²SCAN+rVV10", "program": "dft", "known_error": "In our tests on 74 crystals, 83 quadrupole couplings of various elements lay typically 10% from the measured ones, and within 25% four times in five, though small ones can be far off."}, "notes": ["The gradients are for atoms at rest. Vzz is the tensor's principal value of largest size. A coupling is the size of eQVzz/h, for the isotope's tabulated quadrupole moment Q (Stone, IAEA, INDC(NDS)-0833, 2021). A site's number counts its element's sites in the structure's order.", "Spin–orbit coupling is left out, which can move the gradients at and beside Po. In our tests it moved some heavy elements' by next to nothing, and Bi's in Bi₂Se₃ by over half.", "We haven't compared a gradient at Po with measurement, so the known error doesn't cover it.", "The remaining notes are on the crystal's structure and ground state.", "Nearly all the compounds of Po from which the hull is built are copies of like elements' compounds, so a missing competing phase is likelier than usual.", "The ground state's two gaps alone don't show whether spin–orbit coupling has inverted the bands.", "Without spin–orbit coupling, the gap in r²SCAN+rVV10 of a compound of Pb, Bi or Po can be far wider than the real one, as it is in PbTe and Bi₂Te₃.", "With spin–orbit coupling a gap in r²SCAN+rVV10 is usually too narrow, unless the bands are inverted, so it needn't be nearer the real one than the gap without."], "values": {"sites": {"Sr": {"Vzz_1e21_V_per_m2": -3.78, "asymmetry": 0.79, "isotope": "87Sr", "quadrupole_coupling_size_MHz": 27.9, "highest_NQR_line_MHz": 4.4}, "Po": {"Vzz_1e21_V_per_m2": -17.6, "asymmetry": 0.57}, "S1": {"Vzz_1e21_V_per_m2": 14.9, "asymmetry": 0.34, "Vzz_axis": "towards a neighbouring Po", "isotope": "33S", "quadrupole_coupling_size_MHz": 25.0, "highest_NQR_line_MHz": 12.7}, "S2": {"Vzz_1e21_V_per_m2": 15.9, "asymmetry": 0.21, "Vzz_axis": "towards a neighbouring Po", "isotope": "33S", "quadrupole_coupling_size_MHz": 26.6, "highest_NQR_line_MHz": 13.4}, "S3": {"Vzz_1e21_V_per_m2": 16.4, "asymmetry": 0.07, "Vzz_axis": "towards a neighbouring Po", "isotope": "33S", "quadrupole_coupling_size_MHz": 27.5, "highest_NQR_line_MHz": 13.8}}}, "structure": {"cell": {"a": 7.6, "b": 6.948, "c": 10.098}, "sites": [["Sr", "4a", 0.0948, 0.0365, 0], ["Po", "4a", 0.0246, 0.5221, 0.2286], ["S", "4a", 0.0485, 0.3599, 0.4957], ["S", "4a", 0.1807, 0.8216, 0.3084], ["S", "4a", 0.1983, 0.827, 0.6818]], "relaxed_in": "r²SCAN+rVV10", "starting_structure": "a guess, made by putting other elements into another crystal's structure, with its cell estimated from like compounds, by learned potentials and a fit to DFT's volumes"}, "ground_state": {"method": "r²SCAN+rVV10", "program": "dft", "energy_above_hull_meV_per_atom": 0, "magnetic_order": "none"}, "notes_on_the_results": {"notes": ["By Löwdin's projections, S1's p orbital along the axis of Vzz holds 1.31 electrons, and the two across it 1.71 each on average; S2's p orbital along the axis of Vzz holds 1.28 electrons, and the two across it 1.71 each on average; S3's p orbital along the axis of Vzz holds 1.30 electrons, and the two across it 1.74 each on average. These counts move charge from anions to cations, so they compare only between sites with like neighbours, and to about 0.03 electron. In our tests such counts followed large changes of a gradient, but not always those of about 10%."]}, "run_times": {"this_property": ["r²SCAN+rVV10 single point with electric field gradients (20 atoms, 72 k-points): 11 s on 16 vCPUs (AMD EPYC).", "r²SCAN+rVV10 single point (20 atoms, 72 k-points): 40 s on 16 vCPUs (Intel Xeon).", "Together these used 14 vCPU-minutes."]}}